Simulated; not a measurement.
{"subject": "a clean grain boundary", "material": "Ir (fcc)", "boundary": "Σ41 (540)[001] symmetric tilt boundary", "method": "Plane-wave PAW DFT in our DFT code, at 0 K, without vibrations or spin–orbit coupling. The cell is a periodic bicrystal of 158 atoms, with two equivalent boundaries about 12 Å apart. r²SCAN relaxed its atoms (to 0.01 eV/Å, from a shaken start in place of the program's test for saddles) and its third vector, with the other two held at r²SCAN's bulk lattice. The boundary's energy is the bicrystal's excess over the perfect crystal, on the same k-points in the plane. The work of separation is the energy to part one boundary into two faces in the same repeat, so it has no plastic work and no larger reconstruction. The faces are as the cut leaves them, and may keep part of the boundary. r²SCAN relaxed the faces on a coarser mesh, and their energy is on the bicrystal's. The values in PBEsol and RPBE are single points on r²SCAN's structures, scaled evenly to each method's own bulk volume. The bicrystal's mesh has 36 k-points, a Gaussian smearing of 0.15 eV is extrapolated to none, and the smooth cutoff's middle is 570 eV in r²SCAN, 450 eV in PBEsol and 450 eV in RPBE. The search for lower electronic states was on for these energies.", "search": "Potentials only proposed the structures. 2,377 trials, many with annealing, varied the grains' slide and the boundary's number of atoms, in repeats of up to 2 coincidence cells. Most ran on the learned potential NEP89, and the learned potential PET-MAD ranked the best. The first two searches, which were independent, ended on the same energy. r²SCAN relaxed 8 candidates, and this is the lowest that ended soundly, or the simplest within 0.003 J/m² plus 0.7% of it. The cut is the weakest that the potential found among 134 flat and wavy ones, with the two weakest compared in r²SCAN.", "lab_check": "This sort missed its lab check, of clean boundaries in metals. The median of three of our higher-energy boundaries stood for a polycrystal. The energies were measured hot, and ours are at 0 K. Works of separation are unchecked.", "our_tests": "These are of samples from all our crystals. Of 62 boundaries searched again, about three times as long and from other seeds, 4 fell by 3 to 5% in energy and no other by over 1%. In 30, grains 1.7 times as thick changed the energy by 1.3% on average (at most 6.5%), and the excess volume by 0.03 Å (10% of its mean). Relaxing 13 again, with no symmetry and the program's own tolerances and test for saddles, left 12 within 0.5%, while one grain of the other transformed. On six, VASP's r²SCAN was within 3% of our DFT code's in the work of separation, and in the energy within 4%, or 0.003 J/m² for a twin of 0.02.", "doubts": ["Some of these results are doubtful; see the notes after them."], "geometry": {"relation": "The upper grain is the lower one turned by 180° about the boundary's normal.", "disorientation_deg": 12.7, "lower_grain's_directions": {"x": "[001]", "y": "[4-50]"}, "r²SCAN_lattice_constants_A": [3.845, 3.845, 3.845], "in_series": ["symmetric tilt about [001], at 77.3° (the tilt angle, which is 0° on (100))"]}, "boundary_energy_J_m2": {"r²SCAN": 1.605, "PBEsol": 1.714, "RPBE": 1.458}, "work_of_separation_J_m2": {"r²SCAN": 4.87, "PBEsol": 5.21, "RPBE": 3.95}, "agreement": "The methods agree on the sign of the boundary's energy, and span 16% of r²SCAN's value. The methods agree on the sign of the work of separation, and span 26% of r²SCAN's value.", "r²SCAN_form": {"about": "A bond joins atoms within 3.28 Å. An atom is disturbed if its nearest shells, of twelve or more atoms, lie, as a root mean square, over a tenth of the shortest bond from their places in either grain. A hole's radius is the distance from its middle to the nearest nucleus. Counts are for one boundary.", "excess_volume_A3_per_A2": 0.3, "repeat_in_coincidence_cells": 2, "repeat's_area_A2": 94.7, "the_boundary's_plane_is": "no mirror or glide plane", "disturbed_atoms_per_nm2": 23.2, "net_bonds_missing_per_nm2": 16.9, "bonds_cut_in_separation_per_nm2": 49.6, "shortest_distances_A": {"bicrystal": {"Ir–Ir": 2.39}, "bulk": {"Ir–Ir": 2.72}}, "roomiest_hole's_radius_A": {"bicrystal": 2.13, "bulk": 1.92}}, "r²SCAN_sites": {"about": "The 12 most disturbed of the boundary's unlike sites, and then the bulk's.", "columns": ["element", "height_over_the_boundary_A", "in_each_repeat", "bonds", "shortest_bond_A", "mean_bond_A", "voronoi_volume_A3", "bader_charge_e"], "rows": [["Ir", -0.08, 1, 9, 2.39, 2.73, 16.5, 0.01], ["Ir", -0.08, 1, 8, 2.39, 2.64, 16.0, -0.01], ["Ir", -0.82, 1, 10, 2.67, 2.78, 17.2, -0.04], ["Ir", -1.38, 1, 11, 2.47, 2.69, 14.4, -0.01], ["Ir", 2.15, 1, 10, 2.57, 2.67, 15.1, -0.02], ["Ir", 1.09, 1, 10, 2.48, 2.7, 15.4, -0.01], ["Ir", 2.21, 1, 10, 2.5, 2.66, 14.7, -0.02], ["Ir", 1.1, 1, 11, 2.47, 2.69, 14.4, -0.02], ["Ir", -1.38, 1, 10, 2.48, 2.63, 14.3, -0.01], ["Ir", -2.37, 1, 11, 2.61, 2.7, 14.6, -0.01], ["Ir", 1.65, 1, 10, 2.55, 2.74, 16.0, -0.02], ["Ir", -2.41, 1, 11, 2.54, 2.68, 14.3, -0.01], ["Ir", "bulk", null, 12, 2.72, 2.72, 14.2, 0.0]]}, "r²SCAN_other_forms": [{"repeat_in_coincidence_cells": 2, "boundary_energy_J_m2": 1.631, "excess_volume_A3_per_A2": 0.28}, {"repeat_in_coincidence_cells": 2, "boundary_energy_J_m2": 1.651, "excess_volume_A3_per_A2": 0.3}], "r²SCAN_structure": {"about": "The relaxed bicrystal, in Cartesian Å. One boundary lies at z = 12.15, and the other at about 0.", "cell": [[7.69, 0.0, 0.0], [-1.922, 12.31, 0.0], [0.0, 0.0, 24.309]], "atoms": ["Ir 3.85 3.25 1.09", "Ir 0.01 3.23 1.10", "Ir 0.00 5.97 1.21", "Ir 3.84 5.97 1.21", "Ir 3.85 8.74 1.25", "Ir 0.01 8.73 1.26", "Ir 3.85 11.44 1.61", "Ir 0.02 11.42 1.65", "Ir 1.96 1.78 2.15", "Ir 5.74 1.80 2.21", "Ir 1.93 4.47 2.47", "Ir 5.77 4.47 2.47", "Ir 5.77 7.23 2.59", "Ir 1.93 7.23 2.59", "Ir 5.77 9.95 2.77", "Ir 1.94 9.94 2.78", "Ir 3.85 0.28 3.22", "Ir 0.00 0.27 3.25", "Ir 3.84 2.96 3.69", "Ir 0.01 2.97 3.69", "Ir 0.01 5.71 3.87", "Ir 3.85 5.71 3.87", "Ir 0.00 8.44 4.03", "Ir 3.86 8.43 4.03", "Ir 3.85 11.11 4.37", "Ir 0.01 11.11 4.37", "Ir 1.93 1.48 4.81", "Ir 5.77 1.48 4.83", "Ir 1.92 4.19 5.13", "Ir 5.78 4.19 5.13", "Ir 5.77 6.91 5.31", "Ir 1.93 6.91 5.32", "Ir 1.93 9.62 5.52", "Ir 5.77 9.62 5.53", "Ir -1.92 12.31 5.94", "Ir 1.93 12.31 5.96", "Ir 3.85 2.69 6.36", "Ir 0.01 2.69 6.37", "Ir 3.85 5.39 6.56", "Ir 0.00 5.39 6.57", "Ir 0.01 8.12 6.74", "Ir 3.85 8.12 6.74", "Ir 0.00 10.82 7.08", "Ir 3.85 10.82 7.09", "Ir 1.92 1.21 7.53", "Ir 5.78 1.21 7.54", "Ir 1.93 3.89 7.83", "Ir 5.77 3.89 7.83", "Ir 1.92 6.59 8.00", "Ir 5.78 6.60 8.01", "Ir 1.93 9.33 8.19", "Ir 5.77 9.35 8.20", "Ir 5.77 12.03 8.62", "Ir 1.93 12.03 8.63", "Ir 3.84 2.40 9.09", "Ir 0.01 2.36 9.14", "Ir 0.00 5.07 9.29", "Ir 3.85 5.08 9.29", "Ir 3.85 7.83 9.40", "Ir 0.00 7.83 9.40", "Ir 0.04 10.53 9.74", "Ir 3.83 10.55 9.79", "Ir 5.76 0.90 10.27", "Ir 1.93 0.87 10.32", "Ir 5.76 3.59 10.61", "Ir 1.93 3.57 10.62", "Ir 5.77 6.34 10.68", "Ir 1.93 6.32 10.68", "Ir 1.93 8.99 10.77", "Ir 5.78 9.04 10.78", "Ir 1.94 11.63 11.34", "Ir -0.01 2.13 11.98", "Ir 3.85 7.64 12.01", "Ir 0.00 7.63 12.01", "Ir 0.00 4.91 12.02", "Ir 3.84 4.92 12.02", "Ir 3.84 2.09 12.05", "Ir -0.67 11.25 12.07", "Ir 4.65 11.51 12.08", "Ir 1.92 9.06 13.25", "Ir 5.76 9.08 13.25", "Ir 5.76 6.34 13.36", "Ir 1.92 6.34 13.36", "Ir 1.92 3.57 13.41", "Ir 5.75 3.58 13.41", "Ir 1.92 0.87 13.76", "Ir 5.74 0.89 13.80", "Ir 3.81 10.53 14.31", "Ir 0.03 10.51 14.36", "Ir 3.84 7.84 14.62", "Ir 0.00 7.84 14.62", "Ir 0.00 5.08 14.75", "Ir 3.84 5.08 14.75", "Ir 0.00 2.36 14.93", "Ir 3.83 2.37 14.93", "Ir 1.92 12.03 15.38", "Ir 5.76 12.04 15.40", "Ir 1.92 9.35 15.84", "Ir 5.76 9.34 15.84", "Ir 5.76 6.60 16.02", "Ir 1.92 6.60 16.03", "Ir 5.77 3.87 16.18", "Ir 1.91 3.88 16.19", "Ir 1.92 1.20 16.52", "Ir 5.76 1.20 16.53", "Ir 3.84 10.83 16.97", "Ir 0.00 10.83 16.98", "Ir 3.85 8.12 17.28", "Ir -0.02 8.12 17.28", "Ir 0.00 5.40 17.47", "Ir 3.84 5.40 17.47", "Ir 3.84 2.69 17.67", "Ir -0.01 2.69 17.69", "Ir 7.68 0.00 18.09", "Ir 3.84 0.00 18.11", "Ir 1.92 9.62 18.52", "Ir 5.76 9.62 18.52", "Ir 1.92 6.92 18.72", "Ir 5.77 6.92 18.72", "Ir 5.76 4.19 18.90", "Ir 1.91 4.19 18.90", "Ir 5.76 1.48 19.24", "Ir 1.92 1.49 19.25", "Ir 3.85 11.10 19.69", "Ir -0.01 11.10 19.69", "Ir 3.84 8.42 19.99", "Ir 0.00 8.42 19.99", "Ir 3.84 5.72 20.16", "Ir -0.01 5.71 20.16", "Ir 3.84 2.98 20.35", "Ir -0.01 2.96 20.36", "Ir -0.01 0.28 20.78", "Ir 3.84 0.28 20.79", "Ir 1.92 9.91 21.24", "Ir 5.76 9.95 21.29", "Ir 5.77 7.24 21.44", "Ir 1.92 7.23 21.45", "Ir 1.91 4.48 21.55", "Ir 5.77 4.48 21.55", "Ir 5.72 1.78 21.90", "Ir 1.94 1.76 21.94", "Ir 0.01 11.41 22.42", "Ir 3.84 11.44 22.47", "Ir 0.01 8.72 22.77", "Ir 3.84 8.74 22.77", "Ir 0.00 5.97 22.83", "Ir 3.84 5.99 22.83", "Ir 3.83 3.32 22.92", "Ir -0.01 3.27 22.93", "Ir 3.82 0.68 23.49", "Ir 5.78 10.18 24.13", "Ir 1.92 4.67 24.17", "Ir 5.76 4.68 24.17", "Ir 5.77 7.40 24.17", "Ir 1.93 7.39 24.17", "Ir 1.92 10.22 24.20", "Ir 6.44 1.06 24.23", "Ir 1.12 0.80 24.23"]}, "notes_on_the_results": {"doubts": ["With all its atoms free, the cleaved cell's thin grains or its second boundary changed, and r²SCAN's work of separation was 4.84 J/m². So the half of it around that boundary was held, which can leave the work a few per cent high.", "On the final mesh the cleaved cell has a force of 0.7 eV/Å left, counting its held atoms."]}, "run_times": ["search for the boundary's low forms, on the learned potential NEP89 (in LAMMPS) and the learned potential PET-MAD, 2 runs: 874 to 879 s each on 16 vCPUs (AMD EPYC, Intel Xeon).", "r²SCAN relaxation of the bulk, in our DFT code (1 atoms): 14 s on 16 vCPUs (AMD EPYC).", "r²SCAN relaxation of one form of the boundary, with single points of it and of the perfect crystal, in our DFT code, 5 runs (158 to 162 atoms): 440 to 707 s each on 32 vCPUs (AMD EPYC).", "r²SCAN relaxation of one form of the boundary, with single points of it and of the perfect crystal, in our DFT code, 3 runs (80 to 84 atoms): 340 to 459 s each on 16 vCPUs (AMD EPYC).", "r²SCAN single points of the bicrystal and the perfect crystal, in our DFT code, 3 runs (158 to 160 atoms): 1,019 to 4,510 s each on 32 vCPUs (AMD EPYC, Intel Xeon).", "search for the weakest cut, on the learned potential PET-MAD, 2 runs (158 atoms): 245 to 348 s each on 16 vCPUs (AMD EPYC).", "r²SCAN relaxation and single point of the cleaved cell, in our DFT code, 4 runs (158 atoms): 2,977 to 7,963 s each on 32 vCPUs (AMD EPYC).", "PBEsol relaxation of the bulk, in our DFT code (1 atoms): 16 s on 16 vCPUs (AMD EPYC).", "PBEsol single points of the bicrystal and the perfect crystal, in our DFT code (158 atoms): 1,066 s on 32 vCPUs (AMD EPYC).", "PBEsol single point of the cleaved cell, in our DFT code (158 atoms): 1,098 s on 32 vCPUs (AMD EPYC).", "RPBE relaxation of the bulk, in our DFT code (1 atoms): 12 s on 16 vCPUs (AMD EPYC).", "RPBE single points of the bicrystal and the perfect crystal, in our DFT code (158 atoms): 1,162 s on 32 vCPUs (AMD EPYC).", "RPBE single point of the cleaved cell, in our DFT code (158 atoms): 1,323 s on 32 vCPUs (AMD EPYC).", "r²SCAN single points of the bicrystal and the perfect crystal, in our DFT code, in which at least one calculation stopped for want of memory: 1,373 s on 32 vCPUs (AMD EPYC)."]}